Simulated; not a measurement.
{"formula": "V8Sn", "space_group": "I4/mmm", "property": "altermagnetism and spin splitting", "method": {"name": "r²SCAN", "program": "dft", "known_error": "Its classing of a given order agreed with a second analysis for all 137 antiferromagnets in our tests, so it is as sure as the calculated order and structure."}, "notes": ["The values leave out spin–orbit coupling."], "caution": "The crystal's structure or ground state is in some doubt; see the notes after the results.", "values": {"is_altermagnet": false, "largest_spin_moment_within_a_sphere_μB": 0.46}, "structure": {"cell": {"a": 9.125, "c": 3.079}, "sites": [["V", "8h", 0.3219, 0.3219, 0], ["V", "8i", 0.3402, 0, 0], ["Sn", "2a", 0, 0, 0]], "relaxed_in": "r²SCAN", "starting_structure": "a calculated one from the Alexandria database"}, "ground_state": {"method": "r²SCAN", "program": "dft", "energy_above_hull_meV_per_atom": 32, "magnetic_order": "antiferromagnetic", "kind_of_order_is_decided_in_this_method": false}, "notes_on_the_results": {"notes": ["In the calculated order, spins are opposed in half of the V1–V1 pairs at 2.41 Å and in all at 3.08 Å. An element's sites are numbered as they come in the structure. The real crystal's pattern can be another.", "It isn't an altermagnet, since a translation takes one spin's atoms to the other's, which makes the two spins' bands the same at every k-point. None of the orders that were searched is one.", "The remaining notes are on the crystal's structure and ground state.", "The magnetic order is undecided, since the lowest states are too close to rank with confidence. Only some starts reach its moments, and DFT often gives such a metal moments that the real one lacks, so this one's may not be real."]}}